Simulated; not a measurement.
{"formula": "CaBiMn2O6", "space_group": "Pmn2_1", "property": "relaxed structure and formation energy", "method": {"name": "r²SCAN+U (U = 1.7 eV on Mn)", "program": "dft", "known_error": "On oxides and halides with a U in our tests, it missed measured formation enthalpies by 0.03 eV per atom and volumes by 1% on average. Its competing phases and elements may have used any of our builds. Put on one zero, their energies agreed within 0.13 meV per atom in nine of ten, but about one magnetic run in fifty ended in another state."}, "notes": ["The values with spin–orbit coupling rest on a further run, with no atom moved and the spins started along c. All the others leave it out. In our tests on four compounds of Pb, formation energies lay 0.12 eV per atom below measured enthalpies on average without the coupling, and 0.03 below with it.", "The hull is built from a list of measured and predicted phases of these elements, in the same method. Most of those were relaxed by a learned potential and then loosely by DFT, which in a few left the potential's cell as it was.", "The energies of the metals with a U, and of O₂, F₂ and Cl₂, each have a shift that is fitted to measured formation enthalpies.", "The states at the Fermi level are averaged over about 0.1 eV.", "A label such as O1 counts that element's sites, in the structure's order.", "The formation energy is relative to fcc Ca, rhombohedral Bi, Mn's fitted energy and O₂'s fitted energy.", "Our list of phases has no other structure of this formula, so none was compared.", "r²SCAN+U can choose the wrong magnetic order, or give one to a crystal that really has none."], "caution": "Some of these results are doubtful; see the notes after them.", "values": {"formation_energy_eV_per_atom": -2.124, "energy_above_hull_meV_per_atom": 22, "band_gap_eV": 0.0, "states_at_fermi_level_per_eV_per_atom": 0.16, "unenhanced_sommerfeld_coefficient_mJ_per_K2_per_mol_of_atoms": 0.38, "density_g_per_cm3": 6.76, "volume_Å3_per_atom": 11.17, "magnetic_order": "ferromagnetic", "kind_of_order_is_decided_in_this_method": true, "net_moment_μB_per_formula_unit": 7.0, "formation_energy_with_spin_orbit_eV_per_atom": -2.073, "band_gap_with_spin_orbit_eV": 0.0, "states_at_fermi_level_with_spin_orbit_per_eV_per_atom": 0.16, "dimensions_of_bonding": 3, "is_polar": true, "nearest_neighbours_Å": {"Mn–O": 1.95, "Bi–O": 2.34, "Ca–O": 2.35}, "neighbours": {"Ca": "8 O at 2.35 to 2.66 Å [2 more O at 3.07 to 3.13 Å]", "Bi": "8 O at 2.34 to 2.66 Å [2 more O at 3.08 to 3.14 Å]", "Mn": "6 O at 1.95 to 1.98 Å [MnO₆ octahedron]", "O1 and O2": "2 Mn at 1.95 Å (154° apart), 1 Ca at 2.35 to 2.42 Å and 1 Bi at 2.34 to 2.41 Å", "O3": "2 Mn at 1.97 and 1.98 Å (155° apart), 1 Ca at 2.38 Å and 2 Bi at 2.56 and 2.66 Å", "O4": "2 Mn at 1.96 Å (155° apart), 1 Bi at 2.39 Å and 2 Ca at 2.57 and 2.66 Å"}, "shortest_distances_of_other_pairs_Å": {"Ca–Mn": 3.12, "Bi–Mn": 3.13, "Ca–Bi": 3.76, "Mn–Mn": 3.79}, "lowest_mixture_of_other_formulas": [{"formula": "Ca2Mn3O8", "space_group": "C2/m", "share_of_atoms": 0.371, "formation_energy_eV_per_atom": -2.432, "structure_is_from": "the Materials Project"}, {"formula": "CaMn2O4", "space_group": "Pbcm", "share_of_atoms": 0.3, "formation_energy_eV_per_atom": -2.469}, {"formula": "Bi2O3", "space_group": "P2_1/c", "share_of_atoms": 0.214, "formation_energy_eV_per_atom": -1.373, "structure_is_from": "the Materials Project"}, {"formula": "BiMn2O5", "space_group": "Pbam", "share_of_atoms": 0.114, "formation_energy_eV_per_atom": -1.814, "structure_is_from": "the Materials Project"}], "energy_above_that_mixture_meV_per_atom": 22}, "structure": {"cell": {"a": 7.599, "b": 5.468, "c": 5.374}, "sites": [["Ca", "2a", 0, 0.2049, 0], ["Bi", "2a", 0, 0.703, 0.4813], ["Mn", "4b", 0.2497, 0.2479, 0.4902], ["O", "2a", 0, 0.2701, 0.5677], ["O", "2a", 0, 0.7707, 0.9117], ["O", "4b", 0.2091, 0.4618, 0.2011], ["O", "4b", 0.21, 0.9608, 0.2806]], "relaxed_in": "r²SCAN+U (U = 1.7 eV on Mn)", "before_relaxation": {"source": "a calculated one from the Alexandria database", "space_group": "Cm", "cell": {"a": 7.765, "b": 7.678, "c": 5.48, "beta": 134.37}, "sites": [["Ca", "2a", 0, 0, 0], ["Bi", "2a", 0.4641, 0, 0.9727], ["Mn", "4b", 0.4909, 0.2493, 0.4866], ["O", "2a", 0.5796, 0, 0.5549], ["O", "2a", 0.9056, 0, 0.402], ["O", "4b", 0.244, 0.2013, 0.9861], ["O", "4b", 0.2449, 0.1961, 0.4927]]}}, "notes_on_the_results": {"notes": ["DFT reaches this structure both by itself and after a learned potential has taken the relaxation's first steps. No distortion of lower symmetry was looked for, except any that an order of spins or orbitals brings, so the crystal may be unstable against one.", "The crystal's relaxation began in space group Cm with 10 atoms in the primitive cell, and didn't keep that symmetry.", "Through its 8 O, Ca shares faces with 2 Mn, edges with 4 Bi and 4 Mn, and corners with 4 Ca, 2 Bi and 2 Mn. Through its 8 O, Bi shares faces with 2 Mn, edges with 4 Ca and 4 Mn, and corners with 2 Ca, 4 Bi and 2 Mn. Through its 6 O, Mn shares faces with 1 Ca and 1 Bi, edges with 2 Ca and 2 Bi, and corners with 1 Ca, 1 Bi and 6 Mn (Mn–O–Mn 154 to 155°).", "Occupations of the d shells' natural orbitals, out of 1 for each spin, with U = 1.7 eV on Mn: Mn, majority 1.00, 0.99 × 2, 0.66, 0.63 and minority 0.23 × 2, 0.10, 0.09 × 2.", "The electrons with a U may settle in several states, and this is the lowest that a search found in this cell.", "The crystal comes out as a metal with its U, which suits insulators: a U favours moments, and an order of charges or orbitals that would open a gap can be missed."]}, "run_times": {"relaxation_and_ground_state": ["The learned potential PET-OMat, first guess at the structure, which DFT may not use (10 atoms): 14 s on 4 vCPUs (AMD EPYC).", "r²SCAN+U single point, 19 runs (spin-polarised): from 14 s (10 atoms, 75 k-points) to 39 s (40 atoms, 12 k-points, light settings) on 4 vCPUs (AMD EPYC), summing to 7.0 min.", "r²SCAN+U single point, 17 runs (spin-polarised): from 10 s (10 atoms, 288 k-points, light settings) to 7.5 min (40 atoms, 72 k-points, light settings) on 16 vCPUs, summing to 19 min.", "r²SCAN+U search for the lowest filling of the orbitals, 3 runs (spin-polarised, light settings): from 13 s (10 atoms, 3×3×3 k-mesh) to 63 s (40 atoms, 9 k-points) on 4 vCPUs (AMD EPYC), summing to 2.3 min.", "r²SCAN+U relaxation, 10 runs (spin-polarised): from 16 s (10 atoms, 5×5×5 k-mesh, 5 steps) to 11 min (40 atoms, 100 k-points, 15 steps) on 16 vCPUs (AMD EPYC), summing to 26 min.", "r²SCAN+U single point with band energies, 2 runs (20 atoms, 392 k-points, spin-polarised): 44 s (bands at 19 k-points) and 79 s (bands at 172 k-points) on 16 vCPUs (AMD EPYC).", "r²SCAN+U single point with density of states (20 atoms, 96 k-points, 768-point k-mesh for the density of states, spin-polarised): 50 s on 16 vCPUs (AMD EPYC).", "r²SCAN+U+SOC single point with density of states (20 atoms, 96 k-points, 768-point k-mesh for the density of states): 1.9 min on 16 vCPUs (AMD EPYC).", "Together these used 14 vCPU-hours."]}}